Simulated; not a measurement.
{"material": "amorphous SiO₂/largely crystalline HfO₂ with an oxide layer of 50% Dy and 50% La, at 3.6×10¹⁴ cations/cm²", "family": "thinner and thicker dipole layers between amorphous silica and largely crystalline hafnia", "design": {"dopant": "La", "codopant": "Dy", "share": 50, "cations": 4}, "added_cations_1e14_per_cm2": {"Dy": 1.81, "La": 1.81}, "method": "Learned potentials made this structure. NEP89 quenched the two films, and PET-MAD relaxed them, and then, with every mass set to 25 u, melted the middle of the stack at 5000 K, held it at 3200 K for 4.5 ps, cooled it to 1400 K in 9 ps and then to 100 K, and relaxed it. r²SCAN in our DFT code at 500 eV (PAW, Γ point, dipole correction) then relaxed it for up to 12 steps, towards 0.12 eV/Å. Atoms tagged 0 stayed where the potentials put them, and those tagged 2 moved as one body. The undoped stacks' and crystalline oxides' values were calculated beforehand in our DFT code, with the same PAW files. A threshold shift is the vacuum step of a blank, which is the same stack with a layer of HfO₂, less this stack's. The learned potential is poor for open 4f shells, so it melted Y in place of Dy, and only the DFT relaxation tells the two apart. There Dy is trivalent, with its 4f electrons held in the core, so their levels are left out of the gap. The blank's layer has as many cations as this one. What HSE06 adds to the blank is taken from a blank with eight. No cell was tested for whether bonds still join the silica to the hafnia.", "check_against_measurements": "At this dose the method failed its check. With La, Al and Y, mean shifts from the blank were 0.165 V off, where predicting no shift gives 0.166, though the three came out in the measured order. From the stack with no layer, which wasn't the check's zero, they were 0.05 V off. The measured values were interpolated or scaled from other doses, and the other elements and quantities are unchecked at this one. Measured with Dy alone, in other stacks: about −0.25 V from a 1 nm cap, of which an unknown share reached the interface (Van Elshocht et al., Journal of Vacuum Science and Technology B 27, 209, 2009). Measured with La alone, in other stacks: −55 mV for each 10¹⁴/cm² (Suarez-Segovia et al., IEEE Electron Device Letters), and −0.35 V from a cap of unknown dose (Sato et al., VLSI Symposium 2008).", "limits": "There is no silicon channel, gate metal or fixed charge, and the layer was put at the interface by hand. The potentials have no explicit long-range electrostatics. PET-MAD's energies favour large dipoles more than r²SCAN's do, so it probably exaggerates differences between layers. The slab's free faces can set its gap. The melt's height is fixed by an assumed volume for each oxide, which the added thickness mostly repeats.", "note": "This is one small glass. Its step scatters from glass to glass by 0.6 to 1.2 V, depending on the layer, so only the mean of many is a prediction. A state's shares are as our DFT code divides it among the atoms, and another division would give other shares.", "caution": "Some of these results are doubtful; see the notes after them.", "zero_of_the_shifts": "The blank only adds HfO₂ to HfO₂, which should shift nothing, yet its vacuum step lies 0.21 ± 0.05 V from that of the stack with no layer, for an unknown cause. So the zero of these shifts is unsure by about that much, and those from the blank were mostly more negative than the measured ones.", "threshold_shift_of_all_cells_V": {"mean": -0.312, "standard_error": 0.072, "cells": 128, "mean_from_the_stack_with_no_layer": -0.099}, "r2SCAN": {"vacuum_step_hafnia_less_silica_eV": -0.669, "slab_gap_eV": 4.245, "highest_filled_state_shares": {"O": 0.96, "Si": 0.0, "Hf": 0.04, "Dy": 0.0, "La": 0.0}, "lowest_empty_state_shares": {"O": 0.23, "Si": 0.02, "Hf": 0.01, "Dy": 0.07, "La": 0.67}, "threshold_shift_V": -0.734, "largest_force_left_eV_per_angstrom": 0.118, "dopants": {"Dy": {"effective_coordination_number": 5.19, "oxygen_bond_angstrom": 2.24, "share_of_its_oxygens_on_Si": 0.85, "share_of_its_oxygens_on_Hf": 0.38}, "La": {"effective_coordination_number": 6.16, "oxygen_bond_angstrom": 2.488, "share_of_its_oxygens_on_Si": 0.64, "share_of_its_oxygens_on_Hf": 0.64}}, "Si_O_Si_bridges": 40, "oxygens_on_one_Si": 16, "O_O_bonds": 0}, "structure_from_the_learned_potentials": {"cell_angstrom": [10.5, 10.5, 28.0], "elements": "O O O Si O Si Si Si Si O O O Si O O Si O O Si O Si O O Si O Si O Si O Si O O O O O Si O O Si O Si O O O O O O Si O O O O O O O Si O Si Si Si Si O Si O O O O O Si O O O O Hf O Hf Hf O O O O O O O O O Hf Hf O O O Hf O Hf O O O O Hf O Hf O O O Hf O Hf Hf O O O O Hf Hf Hf O Hf Hf O Hf O O O Hf Hf Hf O O O Hf O Hf O O O O O O O O Hf O O O Dy La O O O O O La Dy O", "tags": "1010011110010111110000110000100011111101010100100001000111101011010101002212212212222111212111222221221121112122122111121111221212211121211112221111111111", "positions_angstrom": [[2.907, 5.104, 10.208], [8.64, 5.703, 7.556], [2.057, 9.731, 9.166], [5.654, 4.928, 6.746], [6.681, 10.021, 8.856], [5.322, 0.311, 8.607], [4.074, 4.077, 15.957], [3.569, 5.367, 11.687], [1.635, 4.789, 9.286], [6.353, 4.644, 8.193], [8.553, 8.902, 7.438], [5.026, 5.992, 11.599], [1.719, 0.686, 8.537], [0.455, 0.069, 11.733], [9.724, 6.482, 10.968], [10.166, 0.836, 10.497], [4.409, 9.589, 7.982], [9.256, 2.02, 10.989], [2.967, 1.622, 5.968], [2.766, 3.223, 5.657], [8.082, 9.222, 8.935], [2.188, 3.916, 8.026], [7.856, 7.902, 9.838], [9.634, 4.846, 10.864], [8.873, 7.211, 5.409], [7.969, 4.474, 8.403], [9.904, 9.843, 5.397], [2.728, 4.519, 6.611], [9.264, 4.472, 12.408], [0.227, 0.651, 5.938], [0.451, 7.987, 6.779], [4.494, 1.259, 5.475], [8.643, 3.858, 14.744], [9.281, 10.166, 9.636], [8.33, 4.511, 9.968], [3.36, 8.751, 8.896], [5.915, 2.548, 13.78], [7.387, 7.337, 12.362], [8.563, 2.838, 6.015], [0.991, 1.488, 9.716], [8.208, 5.837, 5.985], [4.519, 0.613, 9.989], [2.876, 1.287, 7.562], [5.606, 10.026, 12.324], [8.455, 3.114, 7.629], [5.592, 3.574, 5.881], [4.101, 3.534, 17.458], [9.53, 8.482, 6.225], [0.432, 0.506, 7.554], [6.58, 5.996, 5.938], [1.726, 0.815, 5.276], [3.662, 8.28, 10.41], [4.114, 5.325, 6.872], [0.811, 6.047, 8.565], [7.326, 1.817, 5.6], [8.546, 7.619, 11.262], [6.273, 7.757, 14.483], [4.374, 2.772, 13.361], [7.803, 7.614, 13.978], [1.43, 6.865, 7.313], [5.142, 0.867, 11.492], [1.761, 5.754, 6.162], [9.536, 4.99, 13.992], [0.486, 4.229, 10.286], [8.563, 4.352, 5.33], [2.529, 6.438, 12.404], [5.712, 1.647, 7.714], [3.935, 1.479, 12.476], [5.797, 2.002, 6.143], [9.437, 8.725, 11.932], [2.737, 7.598, 7.943], [9.898, 2.016, 5.634], [8.17, 3.047, 20.911], [9.644, 10.046, 22.295], [2.272, 10.243, 17.115], [9.646, 3.046, 22.295], [1.807, 8.296, 21.192], [7.128, 8.385, 19.088], [0.44, 4.794, 22.663], [2.92, 6.546, 20.908], [7.177, 1.392, 19.141], [5.641, 6.548, 20.714], [8.499, 1.297, 22.724], [3.248, 4.796, 22.722], [8.168, 6.549, 20.911], [5.549, 4.665, 15.552], [5.552, 2.636, 18.555], [0.825, 6.626, 18.281], [0.439, 8.296, 22.666], [7.06, 6.207, 16.7], [5.64, 10.046, 20.714], [4.379, 9.911, 17.28], [3.247, 5.46, 15.743], [0.852, 10.096, 18.537], [0.393, 3.045, 20.707], [5.688, 1.295, 22.671], [2.922, 3.046, 20.907], [8.499, 8.298, 22.724], [4.394, 3.045, 22.298], [4.22, 0.284, 15.516], [7.057, 1.297, 21.199], [3.247, 1.297, 22.721], [3.779, 7.603, 14.408], [6.471, 10.024, 16.879], [7.059, 4.797, 21.197], [0.974, 8.355, 13.608], [5.033, 6.742, 15.772], [10.052, 10.077, 13.521], [0.391, 10.045, 20.708], [6.895, 4.632, 18.948], [0.391, 6.546, 20.709], [8.5, 4.798, 22.723], [7.688, 10.169, 18.392], [7.055, 8.297, 21.201], [1.809, 4.794, 21.192], [1.339, 1.392, 19.119], [7.52, 6.504, 18.57], [2.308, 1.219, 15.679], [1.381, 2.575, 16.733], [4.391, 10.045, 22.298], [9.555, 10.2, 17.802], [0.581, 5.232, 14.214], [1.182, 7.118, 16.437], [1.86, 6.803, 14.585], [1.808, 1.296, 21.191], [9.644, 6.546, 22.295], [9.408, 6.701, 18.262], [5.688, 4.795, 22.668], [8.539, 0.929, 13.629], [4.392, 6.544, 22.298], [5.643, 3.045, 20.713], [7.651, 4.136, 16.49], [0.905, 0.569, 14.579], [8.494, 8.981, 14.433], [3.246, 8.296, 22.72], [1.598, 8.303, 19.06], [0.439, 1.297, 22.663], [4.548, 0.954, 18.49], [9.302, 3.754, 17.589], [6.653, 2.534, 16.854], [0.501, 3.151, 18.382], [2.919, 10.046, 20.908], [8.168, 10.047, 20.911], [5.687, 8.296, 22.673], [7.85, 2.615, 12.475], [1.25, 8.206, 11.31], [1.471, 4.811, 18.907], [8.728, 6.359, 14.319], [3.727, 4.036, 12.605], [6.326, 1.883, 11.225], [3.558, 2.877, 14.868], [6.524, 0.25, 14.627], [4.892, 7.915, 12.414], [4.593, 7.905, 17.261]]}, "structure_after_r2SCAN": {"cell_angstrom": [10.5, 10.5, 28.0], "elements": "O O O Si O Si Si Si Si O O O Si O O Si O O Si O Si O O Si O Si O Si O Si O O O O O Si O O Si O Si O O O O O O Si O O O O O O O Si O Si Si Si Si O Si O O O O O Si O O O O Hf O Hf Hf O O O O O O O O O Hf Hf O O O Hf O Hf O O O O Hf O Hf O O O Hf O Hf Hf O O O O Hf Hf Hf O Hf Hf O Hf O O O Hf Hf Hf O O O Hf O Hf O O O O O O O O Hf O O O Dy La O O O O O La Dy O", "tags": "1010011110010111110000110000100011111101010100100001000111101011010101002212212212222111212111222221221121112122122111121111221212211121211112221111111111", "positions_angstrom": [[2.881, 5.083, 10.198], [8.64, 5.703, 7.556], [2.058, 9.728, 9.152], [5.654, 4.928, 6.746], [6.681, 10.021, 8.856], [5.319, 0.298, 8.591], [3.921, 3.946, 15.897], [3.524, 5.312, 11.684], [1.612, 4.776, 9.278], [6.353, 4.644, 8.193], [8.553, 8.902, 7.438], [4.983, 5.935, 11.628], [1.719, 0.686, 8.537], [0.413, 0.012, 11.73], [9.686, 6.438, 10.96], [10.159, 0.811, 10.496], [4.416, 9.564, 7.968], [9.239, 1.986, 10.993], [2.967, 1.622, 5.968], [2.766, 3.223, 5.657], [8.082, 9.222, 8.935], [2.188, 3.916, 8.026], [7.838, 7.878, 9.798], [9.608, 4.801, 10.86], [8.873, 7.211, 5.409], [7.969, 4.474, 8.403], [9.904, 9.843, 5.397], [2.728, 4.519, 6.611], [9.22, 4.409, 12.385], [0.227, 0.651, 5.938], [0.451, 7.987, 6.779], [4.494, 1.259, 5.475], [8.525, 3.768, 14.684], [9.285, 10.148, 9.622], [8.304, 4.479, 9.966], [3.361, 8.746, 8.898], [5.818, 2.468, 13.735], [7.328, 7.258, 12.315], [8.563, 2.838, 6.015], [0.99, 1.472, 9.728], [8.208, 5.837, 5.985], [4.481, 0.579, 9.955], [2.876, 1.287, 7.562], [5.521, 9.946, 12.312], [8.455, 3.114, 7.629], [5.592, 3.574, 5.881], [3.944, 3.392, 17.392], [9.53, 8.482, 6.225], [0.432, 0.506, 7.554], [6.58, 5.996, 5.938], [1.726, 0.815, 5.276], [3.632, 8.258, 10.415], [4.114, 5.325, 6.872], [0.811, 6.047, 8.565], [7.326, 1.817, 5.6], [8.49, 7.562, 11.23], [6.162, 7.596, 14.436], [4.274, 2.685, 13.317], [7.698, 7.508, 13.939], [1.43, 6.865, 7.313], [5.097, 0.787, 11.466], [1.761, 5.754, 6.162], [9.452, 4.9, 13.973], [0.46, 4.203, 10.264], [8.563, 4.352, 5.33], [2.494, 6.397, 12.393], [5.712, 1.647, 7.714], [3.862, 1.408, 12.402], [5.797, 2.002, 6.143], [9.354, 8.698, 11.881], [2.737, 7.598, 7.943], [9.898, 2.016, 5.634], [7.937, 2.824, 20.826], [9.41, 9.823, 22.211], [2.114, 10.064, 17.03], [9.412, 2.823, 22.211], [1.573, 8.073, 21.108], [6.931, 8.16, 19.015], [0.206, 4.571, 22.579], [2.686, 6.323, 20.823], [6.98, 1.177, 19.054], [5.407, 6.325, 20.629], [8.265, 1.074, 22.64], [3.014, 4.573, 22.637], [7.935, 6.326, 20.827], [5.401, 4.512, 15.497], [5.391, 2.455, 18.461], [0.612, 6.409, 18.226], [0.206, 8.074, 22.582], [6.918, 6.039, 16.619], [5.406, 9.823, 20.63], [4.218, 9.735, 17.21], [3.113, 5.339, 15.677], [0.674, 9.87, 18.436], [0.16, 2.822, 20.623], [5.454, 1.073, 22.586], [2.688, 2.823, 20.823], [8.266, 8.075, 22.64], [4.16, 2.822, 22.213], [4.096, 0.145, 15.461], [6.824, 1.074, 21.115], [3.013, 1.074, 22.636], [3.654, 7.547, 14.438], [6.314, 9.839, 16.836], [6.825, 4.574, 21.113], [0.856, 8.258, 13.57], [4.913, 6.598, 15.742], [9.924, 9.983, 13.489], [0.157, 9.822, 20.624], [6.679, 4.392, 18.823], [0.158, 6.324, 20.624], [8.267, 4.576, 22.639], [7.517, 9.944, 18.362], [6.822, 8.075, 21.116], [1.575, 4.572, 21.108], [1.119, 1.164, 19.036], [7.311, 6.288, 18.501], [2.192, 1.078, 15.633], [1.261, 2.421, 16.691], [4.157, 9.823, 22.214], [9.368, 9.957, 17.735], [0.498, 5.124, 14.199], [1.008, 6.976, 16.403], [1.74, 6.722, 14.576], [1.574, 1.074, 21.107], [9.411, 6.324, 22.211], [9.198, 6.484, 18.193], [5.455, 4.573, 22.584], [8.444, 0.86, 13.599], [4.158, 6.322, 22.214], [5.41, 2.822, 20.629], [7.474, 3.95, 16.413], [0.788, 0.446, 14.543], [8.368, 8.887, 14.395], [3.013, 8.073, 22.635], [1.382, 8.083, 18.989], [0.206, 1.074, 22.579], [4.358, 0.787, 18.396], [9.123, 3.538, 17.512], [6.49, 2.326, 16.733], [0.313, 2.936, 18.316], [2.685, 9.824, 20.824], [7.934, 9.824, 20.827], [5.454, 8.073, 22.588], [7.794, 2.557, 12.466], [1.207, 8.185, 11.287], [1.264, 4.598, 18.835], [8.656, 6.278, 14.285], [3.644, 3.964, 12.573], [6.308, 1.774, 11.205], [3.429, 2.749, 14.802], [6.422, 0.204, 14.643], [4.764, 7.85, 12.46], [4.472, 7.723, 17.252]]}, "notes_on_the_results": {"known_limit": "Where our DFT code holds a lanthanide's 4f shell in the core, it uses pslibrary's PAW files with an added f projector. That projector was set by agreement with VASP, so a repeat in VASP isn't wholly independent. "}, "run_times": ["melt and quench of 2 cells with the learned potential PET-MAD, 64 runs (154 atoms): 1,974 to 5,751 s each on 4 vCPUs (AMD EPYC, Intel Xeon).", "r²SCAN relaxation in our DFT code, 128 runs (154 atoms): 101 to 719 s each on 16 vCPUs (AMD EPYC, Intel Xeon).", "HSE06 single point in our DFT code, 4 runs (154 atoms): 476 to 935 s each on 16 vCPUs (AMD EPYC, Intel Xeon)."]}